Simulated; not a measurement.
{"formula": "Ta4Mo3Fe", "space_group": "Pmmm", "property": "magnetic moments under pressure", "method": {"name": "r²SCAN, from cells of slightly less and more volume with the shape and atoms relaxed, at 0 K", "program": "dft", "known_error": "In our tests of r²SCAN on three strongly magnetic metals, the net moment's fall with pressure was within 12% of the measured one in two of them, but three times too small in YFe₂, and in 29 crystals whose d ln m/d ln V was 1 or more, another meta-GGA found no magnetic order in half, and typically differed by a factor of two in the rest."}, "notes": ["The values leave out spin–orbit coupling.", "The remaining notes are on the crystal's structure and ground state.", "r²SCAN puts the magnetic metals Cr, Fe and Co too low in energy beside many of their compounds, so one that has been made can seem unstable, most of all where that element is among its competing phases.", "r²SCAN can give a metal moments that are too large, or that the real one lacks, and can choose the wrong order."], "values": {"log_moment_slope_with_log_volume": 4.41, "hydrostatic_bulk_modulus_GPa": 227}, "structure": {"cell": {"a": 3.198, "b": 4.499, "c": 8.962}, "sites": [["Ta", "1a", 0, 0, 0], ["Ta", "1c", 0, 0, 0.5], ["Ta", "2r", 0, 0.5, 0.2568], ["Mo", "1f", 0.5, 0.5, 0], ["Mo", "2s", 0.5, 0, 0.2557], ["Fe", "1h", 0.5, 0.5, 0.5]], "relaxed_in": "r²SCAN", "starting_structure": "a calculated one from the Alexandria database"}, "ground_state": {"method": "r²SCAN", "program": "dft", "energy_above_hull_meV_per_atom": 29, "magnetic_order": "antiferromagnetic"}, "notes_on_the_results": {"notes": ["With 2% less and more volume (steps of 0.02 in ln V), and the shape and atoms relaxed, in the same magnetic order, the pressure changes by +4.75 and −4.35 GPa, which is a bulk modulus of 227 GPa. Each 1% of volume changes a by 0.36%, b by 0.33% and c by 0.31%.", "The integral of the spin density's size, which is 0.35 μB per atom, changes by −8.64% when squeezed and by +8.98% when stretched, so d ln m/d ln V is 4.41."]}, "run_times": {"this_property": ["r²SCAN relaxation in a fixed cell, 6 runs (16 atoms, 320 k-points, spin-polarised): from 48 s (1 step) to 1.8 min (4 steps) on 16 vCPUs (AMD EPYC), summing to 7.7 min."]}}